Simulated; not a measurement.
{"formula": "BiSbTe3", "space_group": "P2/m", "property": "a dopant's or impurity's charge states, levels and formation energy", "of": {"defect": "Sc on Bi's site"}, "series": ["Guests on Bi's site in BiSbTe3 (P2/m)", "Sc on Bi's site in different crystals"], "results": {"r²SCAN+rVV10": {"method": {"name": "r²SCAN+rVV10 supercell at one k-point, searched from several starting structures in PBEsol, corrected for its size, and set against HSE06's band edges, with the energies of the states that are stable or nearly so from a larger supercell of 100 atoms at four k-points", "program": "VASP 6.6.1 for the supercells and the alignment of the band edges, and our DFT code for the host's permittivities, gap in HSE06 and competing phases, with our own scripts for the search, the relaxations and the size correction", "known_error": "As it's run here, against 16 measured levels of s and p elements on a site (12 in Si or Ge), this method was 0.09 eV off on average, or 7% of the gap (34% at worst), where guessing mid-gap is 31% off. That passed our mark. It gave no value for 2 more. For impurities of all sorts it missed our pass mark in Ge, since it lacked over a fifth of the levels and it often mistook the change from one guest to another: 29 levels were 24% of the gap off on average, and mostly too high. The tests of the method as it's run here weren't blind: the calculation, and our rules for which values count, were refined after results on those cases had been seen, though nothing was fitted to them. Formation energies were checked only for 8 interstitial 3d metals in Si, and were 0.43 eV (16%) from measured ones on average, and mostly too low.", "formation_energies": "They are VASP's, all lowered by 0.02 eV, which is our DFT code's difference from it on single points at a charge of 0, each with its own elements. That is because VASP's PAW files here are lighter."}, "values": {"host_band_gap_in_HSE06_eV": 0.6, "stable_charges": [0], "transition_levels": [], "formation_energy_with_fermi_level_at_valence_band_top_eV": {"0": 0.13}, "formation_energy_with_fermi_level_in_mid_gap_eV": 0.13, "growth_for_these_energies": {"favours_the_defect": "most", "chemical_potentials_from_elements_at_0_K_eV": {"Sc": -3.61, "Bi": -0.67}, "in_equilibrium_with": ["solid Bi₂Te₃ from the Materials Project", "solid Sc₂Te₃ from the Materials Project"]}}, "bader_charges": {"method": "Bader's partition of r²SCAN+rVV10's density in our DFT code, on VASP's structures and spins, in units of e. They are usually much smaller than formal charges.", "by_the_cell's_charge": {"0": {"guest": 1.68, "atom_that_it_replaces": 0.77, "nearest_neighbours": [{"element": "Te", "count": 6, "mean_charge": -0.66, "in_the_perfect_crystal": -0.5}]}}}, "second_code": {"method": "Our DFT code repeated the stable states in r²SCAN+rVV10 as single points on VASP's structures and spins, with its own PAW files and its own energies of the elements. It then searched each for a lower electronic state, with the spin free and the atoms held. The structures, the band edges, any change in a larger supercell and any hydrogen-like estimate are taken from the first calculation, so those aren't checked.", "formation_energy_from_the_elements_in_mid_gap": {"VASP_eV": -2.79, "dft_eV": -2.81, "difference_as_percent": -0.6}, "search_by_charge": {"0": "It found no state more than 0.05 eV lower."}}}, "HSE06": {"method": {"name": "HSE06 supercell at one k-point, with the atoms relaxed from where r²SCAN+rVV10 left them after a search in PBEsol, and corrected for its size, with r²SCAN+rVV10's changes of energy in a larger supercell of 100 atoms at four k-points", "program": "Our DFT code, after the semilocal runs in VASP 6.6.1, with our own scripts for the search, the relaxations and the size correction", "known_error": "As it's run here, against 18 measured levels of s and p elements on a site (13 in Si or Ge), this method was 0.08 eV off on average, or 9% of the gap (36% at worst), and mostly too high, where guessing mid-gap is 32% off. That passed our mark. For impurities of all sorts it missed our pass mark in Ge, since it lacked over a fifth of the levels and it often mistook the change from one guest to another: 30 levels were 24% of the gap off on average, and mostly too high. The tests of the method as it's run here weren't blind: the calculation, and our rules for which values count, were refined after results on those cases had been seen, though nothing was fitted to them."}, "values": {"host_band_gap_eV": 0.63, "stable_charges": [0], "transition_levels": []}}, "DD-RSH-CAM": {"method": {"name": "DD-RSH-CAM supercell at one k-point, with the atoms relaxed from where r²SCAN+rVV10 left them after a search in PBEsol, and corrected for its size, with r²SCAN+rVV10's changes of energy in a larger supercell of 100 atoms at four k-points", "program": "Our DFT code, after the semilocal runs in VASP 6.6.1, with our own scripts for the search, the relaxations and the size correction", "known_error": "As it's run here, against 16 measured levels of s and p elements on a site (13 in Si or Ge), this method was 0.10 eV off on average, or 10% of the gap (42% at worst), and mostly too high, where guessing mid-gap is 31% off. That passed our mark. It gave no value for 2 more. For impurities of all sorts it missed our pass mark in Ge, since it lacked over a fifth of the levels and it often mistook the change from one guest to another: 30 levels were 23% of the gap off on average, and mostly too high. The tests of the method as it's run here weren't blind: the calculation, and our rules for which values count, were refined after results on those cases had been seen, though nothing was fitted to them."}, "values": {"host_band_gap_eV": 0.47, "stable_charges": [0], "transition_levels": []}}}, "formation_energy_from_the_elements_in_mid_gap": {"about": "The guest comes from its element at 0 K, and any atom that it replaces returns to its own, so no compound limits their chemical potentials. The Fermi level is in the middle of HSE06's gap, and each method has its own lowest charge there. The elements have r²SCAN's structures and magnetic orders in each method, but for weak moments and moves worth under 0.05 eV, and any change that r²SCAN found in a larger supercell is added in each. Unless it's noted otherwise, the r²SCAN and rev-vdW-DF2 values are VASP's, shifted by our DFT code's difference from it on single points in r²SCAN. The HSE06 value comes from the same code and supercells as its levels, with no dispersion forces. The rev-vdW-DF2 value comes from single points in VASP on r²SCAN's structures and spins, at each charge within 0.5 eV of the lowest in r²SCAN. HSE06's and rev-vdW-DF2's formation energies haven't been checked against measurements. HSE06's value rests on elemental Sc, and a hybrid is poorly suited to a metal with partly filled d bands.", "r²SCAN+rVV10": {"program": "VASP, shifted towards our DFT code", "charge": 0, "energy_eV": -2.81}, "HSE06": {"program": "our DFT code", "charge": 0, "energy_eV": -2.97, "by_charge_with_fermi_level_at_valence_band_top_eV": {"0": -2.97}}, "rev-vdW-DF2": {"program": "VASP, shifted towards our DFT code", "charge": 0, "energy_eV": -2.41}, "agreement": {"on_the_sign": "they agree", "spread_eV": 0.56, "spread_as_percent_of_the_mean_size": 21}}, "explaining_quantities": {"about": "These are for the first supercell, and the charges that came out stable, except those whose energy is only an estimate. Each functional relaxes from the last one's structure, and stops once it's predicted to gain under 8 meV more (16 in r²SCAN, after its first step), so distances may be a few hundredths of an Å off its own minimum, or still the last one's. One k-point can split bonds that should be equal, by as much as 6% for a soft centre in a narrow gap, and so a splitting of that size doesn't show a real distortion. A guest's move off its site may be false too. Orbitals are Kohn–Sham ones at the supercell's one k-point, which misses the band edges, and count from that functional's own valence-band top with no correction for the cell's charge, so they aren't transition levels. The nearest atoms needn't all be bonded.", "host_band_edges_on_r²SCAN+rVV10's_structure_with_the_mean_potentials_aligned": {"r²SCAN+rVV10": {"valence_band_top_eV": 0.0, "conduction_band_bottom_eV": 0.44}, "HSE06": {"valence_band_top_eV": -0.16, "conduction_band_bottom_eV": 0.44}}, "host_static_permittivity_in_r²SCAN_principal_values": [27.1, 157.0, 159.9], "r²SCAN+rVV10": {"moments_and_shares": "within VASP's atomic spheres", "nearest_atoms_of_the_replaced_atom_Å": {"Te": [3.05, 3.06, 3.09, 3.22, 3.22, 3.24]}, "by_charge": {"0": {"nearest_atoms_Å": {"Te": [2.96, 2.97, 2.97, 2.98, 2.98, 2.99]}, "guest_off_its_site_Å": 0.22, "largest_move_of_a_host_atom_Å": 0.25, "the_cell's_moment_μB": 0, "highest_filled_orbital": {"eV": -0.26, "percent_on_the_guest": 2}, "lowest_empty_orbital": {"eV": 0.69, "percent_on_the_guest": 2}}}}, "HSE06": {"moments_and_shares": "Hirshfeld's and Voronoi's, in our DFT code", "nearest_atoms_of_the_replaced_atom_Å": {"Te": [3.04, 3.06, 3.08, 3.21, 3.21, 3.23]}, "by_charge": {"0": {"nearest_atoms_Å": {"Te": [2.94, 2.95, 2.96, 2.96, 2.96, 2.96]}, "guest_off_its_site_Å": 0.23, "largest_move_of_a_host_atom_Å": 0.26, "the_cell's_moment_μB": 0, "highest_filled_orbital": {"eV": -0.26, "percent_on_the_guest": 2}, "lowest_empty_orbital": {"eV": 0.96, "percent_on_the_guest": 1}}}}, "DD-RSH-CAM": {"moments_and_shares": "Hirshfeld's and Voronoi's, in our DFT code", "nearest_atoms_of_the_replaced_atom_Å": {"Te": [3.05, 3.06, 3.09, 3.22, 3.22, 3.24]}, "by_charge": {"0": {"nearest_atoms_Å": {"Te": [2.94, 2.96, 2.96, 2.96, 2.97, 2.97]}, "guest_off_its_site_Å": 0.24, "largest_move_of_a_host_atom_Å": 0.27, "the_cell's_moment_μB": 0, "highest_filled_orbital": {"eV": -0.28, "percent_on_the_guest": 2}, "lowest_empty_orbital": {"eV": 0.78, "percent_on_the_guest": 1}}}}}, "structure": {"host": {"relaxed_in": "r²SCAN+rVV10", "relaxed_by": "our DFT code", "cell": {"a": 7.526, "b": 4.339, "c": 10.692, "beta": 103.61}, "sites": [["Bi", "2m", 0.3967, 0, 0.1951], ["Sb", "2n", 0.1013, 0.5, 0.8084], ["Te", "1a", 0, 0, 0], ["Te", "1e", 0.5, 0.5, 0], ["Te", "2m", 0.2064, 0, 0.646], ["Te", "2n", 0.2771, 0.5, 0.3604]], "starting_structure": "an ordered model of a disordered alloy, made by putting other elements into a structure from the Materials Project or the Crystallography Open Database and relaxing it with the learned potential PET-OMat"}, "defect_in_r²SCAN+rVV10": {"supercell_vectors_Å": [[-7.526, 8.678, 0.004], [5.016, 4.339, 10.388], [2.51, 8.678, -10.393]], "the_16_nearest_atoms_from_the_guest_by_charge_Å": {"0": [["Te", -1.21, -2.02, 1.79], ["Te", 2.43, -0.01, 1.71], ["Te", -1.19, 2.02, 1.82], ["Te", 1.23, 2.08, -1.75], ["Te", -2.41, -0.02, -1.75], ["Te", 1.2, -2.1, -1.76], ["Sb", -3.69, 2.16, 0.2], ["Sb", -3.7, -2.15, 0.18], ["Bi", 0.0, -4.31, 0.22], ["Bi", -0.01, 4.31, 0.24], ["Sb", 3.76, -2.17, 0.18], ["Sb", 3.77, 2.16, 0.19], ["Sb", -1.26, 2.17, -3.83], ["Sb", -1.26, -2.2, -3.83], ["Bi", 2.53, -0.02, -3.86], ["Te", -4.91, -0.02, 1.88]]}}}, "notes": {"on all the methods": ["Charges from +2 to −2 were calculated, in a supercell of 50 atoms whose images lie 11.5 Å apart. There, at one mean-value k-point, away from Γ, VASP relaxed 38 defect structures with PBEsol, and then, with r²SCAN+rVV10, the best at each charge that the defect held. A relaxation stops, often at its first step in the second functional, once it is predicted to gain under 4 meV more in the first or 8 meV in the second (16 after its first step), and that gain is counted. One that runs out of steps may have up to 50 meV left. The size correction (after Kumagai and Oba) uses a static permittivity of 27 to 160 by axis. Across a direct gap of only 0.47 eV that permittivity may be too large, and so the correction too small. It may also be unconverged. Of the structures in PBEsol, 4 began from random distortions, at a charge of 0. Where PBEsol left other forms near the best there, the lowest few were relaxed in r²SCAN+rVV10 too. That stage found no clearly lower state that is counted.", "An electron that might trap itself beside it wasn't sought.", "Only the nearest neighbours are listed, so longer bonds may be left out.", "Every value leaves out spin–orbit coupling, which in r²SCAN+rVV10 narrows the host's gap by 0.35 eV (78%).", "The host was relaxed with its symmetry kept. On a coarser k-mesh that both codes took, VASP's gap with the supercell's PAW files differs from our DFT code's in HSE06 by −0.069 eV (−11.4%), and in DD-RSH-CAM by −0.055 eV (−11.9%). The conduction-band bottom is set by our DFT code's gap, so depths below it from VASP's cells would change by as much against VASP's own.", "DD-RSH-CAM's share of exact exchange comes from the electronic permittivity in r²SCAN, and wasn't made self-consistent. Fitted to the screening in the random-phase approximation on r²SCAN's bands, its inverse range is 1.17 Å⁻¹.", "Spin–orbit coupling closes the host's gap in r²SCAN, or nearly does, and may invert its bands, so that gap's change may understate how far the edges move.", "The search can still miss a lower structure. In 91 settled defects of a random sample, twelve further random starting structures at each charge that they held lowered the least energy at some Fermi level by over 0.1 eV in 11, in r²SCAN's first supercell. The median of those falls was 0.4 eV (17% of the gap), and the largest 1.9 eV. Counting unstable charges too, 27 of 424 states fell by over 0.1 eV. This record's values include no such further random structures.", "To scale any error here, 0.1 eV is 17% of this crystal's gap in HSE06. The tests and other runs of ours that the methods' notes cite mostly used earlier builds of the programs."], "on r²SCAN+rVV10": ["Aligned by the mean electrostatic potential, HSE06's valence-band top lies 0.16 eV below r²SCAN+rVV10's, and its conduction-band bottom 0.01 eV above r²SCAN+rVV10's, whose gap is 0.44 eV with the supercell's settings. Unless it is said below, a deep level stays put while those edges move, so its depth changes by that edge's shift.", "With r²SCAN+rVV10, VASP also relaxed the states that are stable or nearly so in a larger supercell, of 100 atoms whose images lie 15.1 Å apart, and corrected them likewise. That changed their energies by +0.04 eV at 0. In that cell they and the perfect crystal were last relaxed with four k-points in place of one, which by itself changed their energies by up to 0.02 eV. The results include those changes, while the structures are the first cell's. Any other charge takes the change of the nearest one that was repeated. Counting from the valence-band top, the first cell alone gave no level in the gap.", "The defect is neutral at every Fermi level, with no level in the gap. No positive state was found to be stable in the gap (though the crossing (+2/0) lies only 0.49 eV inside the valence band).", "At a charge of 0, it has 6 Te at 2.96 to 2.99 Å, where Bi had 6 Te at 3.06 to 3.23 Å.", "These energies put the crystal 2 meV per atom above its competing phases of other formulas, which is within the functional's error, so it is taken as level with them, which narrows the chemical potentials' range or fixes them.", "Where Sc has a partly filled d or f shell, its levels are less sure, since r²SCAN misplaces such a shell.", "The chemical potentials rest on energies at 0 K in r²SCAN+rVV10, by our DFT code, of the elements, the host and any competing phases, each relaxed within its symmetry and searched for lower magnetic states in small cells. Those phases were picked from lists of known and predicted crystals by earlier calculations and learned potentials' estimates, so one may have been missed. Unmeasured cells that seem to be only the host with a little of the guest weren't counted.", "The formation energy depends only on the difference between the two chemical potentials, and other pairs may give the same."], "on HSE06": ["Our DFT code then relaxed the perfect cell and two of the defect's structures in HSE06, on the same lattice but without dispersion forces. The perfect cell's atoms moved by up to 0.05 Å, which gained 0.05 eV, and the defect's structures were given the same moves beforehand. The valence-band top and the gap of 0.63 eV are HSE06's by our DFT code for the crystal's own cell, whose atoms were relaxed likewise, but on a k-mesh and with its symmetry kept. That widened the gap by 0.03 eV.", "At each structure's end our DFT code searched for a lower electronic state, with the net spin free. The atoms were held in that search, so it can miss a state that is lower only once they have moved. For the states that count it found none more than 0.03 eV lower.", "With r²SCAN+rVV10, VASP also relaxed the states that are stable or nearly so in a larger supercell, of 100 atoms whose images lie 15.1 Å apart, and corrected them likewise. That changed their energies by +0.04 eV at 0. In that cell they and the perfect crystal were last relaxed with four k-points in place of one, which by itself changed their energies by up to 0.02 eV. HSE06 wasn't run in that cell, and its energies at those charges are given the same changes. Any other charge takes the change of the nearest one that was repeated.", "The defect is neutral at every Fermi level, with no level found in the gap. No positive state was found to be stable in the gap (though the crossing (+2/0) lies only 0.40 eV inside the valence band). No negative state was found to be stable in the gap.", "Counting from the valence-band top, the study from r²SCAN+rVV10's energies, in HSE06's gap of 0.60 eV on r²SCAN's structure, has no level in the gap.", "At a charge of 0, it has 6 Te at 2.96 Å, where Bi had 6 Te at 3.06 to 3.22 Å.", "At a charge of +2 it can rearrange, but the best such structure that was found misses being stable by 0.79 eV where it comes nearest: it has 6 Te at 2.86 to 2.99 Å, where Bi had 6 Te at 3.06 to 3.22 Å, and lies 0.5 Å off the site, and 2 Te atoms have moved 0.8 Å towards the defect's site, and two Te have formed a bond of 2.77 Å.", "The defect's own relaxation in HSE06 gained 0.04 eV at +2 and 0.02 eV at 0.", "Where Sc has a partly filled d or f shell, its levels are less sure, since its starting structures and spins come from semilocal functionals, and a hybrid too can misplace such a shell."], "on DD-RSH-CAM": ["Our DFT code then relaxed the perfect cell and two of the defect's structures in DD-RSH-CAM, on the same lattice but without dispersion forces. The perfect cell's atoms moved by up to 0.02 Å, which gained 0.00 eV, and the defect's structures were given the same moves beforehand. The valence-band top and the gap of 0.47 eV are DD-RSH-CAM's by our DFT code for the crystal's own cell, whose atoms were relaxed likewise, but on a k-mesh and with its symmetry kept. That widened the gap by 0.01 eV. DD-RSH-CAM's share of exact exchange falls from 100% at short range to 3% at long range, which is the inverse of the crystal's electronic permittivity, and is half way between at 0.4 Å.", "At each structure's end our DFT code searched for a lower electronic state, with the net spin free. The atoms were held in that search, so it can miss a state that is lower only once they have moved. For the states that count it found none more than 0.03 eV lower.", "With r²SCAN+rVV10, VASP also relaxed the states that are stable or nearly so in a larger supercell, of 100 atoms whose images lie 15.1 Å apart, and corrected them likewise. That changed their energies by +0.04 eV at 0. In that cell they and the perfect crystal were last relaxed with four k-points in place of one, which by itself changed their energies by up to 0.02 eV. DD-RSH-CAM wasn't run in that cell, and its energies at those charges are given the same changes. Any other charge takes the change of the nearest one that was repeated.", "The defect is neutral at every Fermi level, with no level found in the gap. No positive state was found to be stable in the gap. No negative state was found to be stable in the gap.", "Counting from the valence-band top, the study from r²SCAN+rVV10's energies, in HSE06's gap of 0.6 eV, has no level in the gap.", "At a charge of 0, it has 6 Te at 2.96 Å, where Bi had 6 Te at 3.06 to 3.23 Å.", "The defect's own relaxation in DD-RSH-CAM gained 0.02 eV at +2 and 0.01 eV at 0.", "Where Sc has a partly filled d or f shell, its levels are less sure, since its starting structures and spins come from semilocal functionals, and a hybrid too can misplace such a shell."]}, "run_times": ["HSE06 single point, with a search for lower states, in our DFT code (50 atoms): 13 s on one H100.", "HSE06 relaxation, with a search for lower states, in our DFT code, 3 runs (50 atoms): 161 to 960 s each on 8 vCPUs (AMD EPYC, Intel Xeon).", "HSE06 band edges of the host in our DFT code (10 atoms): 12 s on 16 vCPUs (AMD EPYC).", "HSE06 relaxation of the host's own cell in our DFT code (10 atoms): 47 s on 8 vCPUs (AMD EPYC).", "HSE06 band edges of the host in our DFT code (10 atoms): 24 s on 8 vCPUs (AMD EPYC).", "DD-RSH-CAM single point, with a search for lower states, in our DFT code (50 atoms): 219 s on 8 vCPUs (AMD EPYC).", "DD-RSH-CAM relaxation, with a search for lower states, in our DFT code, 3 runs (50 atoms): 155 to 1,858 s each on 8 vCPUs (AMD EPYC, Intel Xeon).", "DD-RSH-CAM band edges of the host in our DFT code (10 atoms): 14 s on 16 vCPUs (AMD EPYC).", "DD-RSH-CAM relaxation of the host's own cell in our DFT code (10 atoms): 58 s on 8 vCPUs (AMD EPYC).", "DD-RSH-CAM band edges of the host in our DFT code (10 atoms): 74 s on 8 vCPUs (Intel Xeon).", "HSE06 single point of a reference in our DFT code, 2 runs (2 atoms): 16 to 18 s each on 8 vCPUs (AMD EPYC).", "r²SCAN+rVV10 single point, with a search for lower states, in our DFT code, 2 runs (50 atoms): 82 to 138 s each on 8 vCPUs (AMD EPYC, Intel Xeon).", "r²SCAN+rVV10 single point of a reference in our DFT code, 2 runs (2 atoms): 6 to 11 s each on 8 vCPUs (Intel Xeon)."]}